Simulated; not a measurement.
{"formula": "SrZnSnSe4", "space_group": "Ama2", "property": "spontaneous polarisation and its reversal", "method": {"name": "r²SCAN+rVV10, by the Berry phase along a path from a relaxed non-polar structure, at 0 K", "program": "The DFT code, with our own scripts for that structure, the path, the branch and the barrier", "known_error": "The error of these figures isn't known, since our tests against measurement counted no such run."}, "notes": ["Of six far references that were found, DFT was given only the two that a learned potential, PET-OMat, chose after relaxing each itself. No value here is the potential's.", "References were sought only in the crystal's primitive cell. An antipolar order that needs a larger cell wasn't tried, and could lie far lower, even below the crystal.", "The search can miss a real ferroelectric, as in our tests it did NaNO₂, which reverses by turning its groups.", "Where a cation has a lone pair, as Pb, Bi and Sn can, r²SCAN can greatly overstate the polar distortion, as it did in PbTiO₃ and Sn₂P₂S₆.", "The values leave out spin–orbit coupling.", "The remaining notes are on the crystal's structure and ground state.", "The gap in r²SCAN+rVV10 is typically 20 to 30% too narrow, by our tests."], "caution": "Some of these results are doubtful; see the notes after them.", "values": {"spontaneous_polarisation_μC_per_cm2": null, "switching_barrier_upper_bound_meV_per_atom": null, "polar_well_depth_upper_bound_meV_per_atom": null, "ideal_switching_field_upper_bound_MV_per_cm": null}, "structure": {"cell": {"a": 10.876, "b": 10.957, "c": 6.569}, "sites": [["Sr", "4a", 0, 0, 0], ["Zn", "4b", 0.25, 0.1503, 0.4306], ["Sn", "4b", 0.25, 0.2791, 0.9977], ["Se", "4b", 0.25, 0.0852, 0.7785], ["Se", "4b", 0.25, 0.4486, 0.7447], ["Se", "8c", 0.075, 0.2516, 0.2522]], "relaxed_in": "r²SCAN+rVV10", "starting_structure": "a calculated one, made by putting other elements into a structure from the Materials Project or the Crystallography Open Database and relaxing it with the learned potential PET-OMat"}, "ground_state": {"method": "r²SCAN+rVV10", "program": "dft", "energy_above_hull_meV_per_atom": 12, "magnetic_order": "none"}, "notes_on_the_results": {"notes": ["This run failed a check, so its figures are only in these notes, as calculated, and aren't given as values. The route that was found is so long and so high that it says little of the crystal's own polarisation.", "The polarisation came out as 11.6 μC/cm², along −c. The polarisation is the change from the reference, a non-polar structure halfway to the reversed crystal, on the one branch that the Berry phase follows over 10 points of a path from there to the crystal, which are interpolated and not relaxed. It is the charge that this route carries, and one that moves other atoms, or turns whole molecules, can give another size or the opposite sign.", "Relaxed with its symmetry held, the reference has space group P-1, and came out 170 meV per atom above the crystal.", "With its own axes and origin, it has a = 6.288 Å, b = 6.533 Å, c = 11.384 Å, alpha = 88.47°, beta = 89.12° and gamma = 62.8°, with Sr at 1a (0, 0, 0), Sr at 1b (0, 0, 0.5), Zn at 2i (0.4307, 0.2143, 0.3134), Sn at 2i (0.1995, 0.3937, 0.7863), Se at 1c (0, 0.5, 0), Se at 1f (0.5, 0, 0.5), Se at 2i (0.1469, 0.6172, 0.3144), Se at 2i (0.1859, 0.7776, 0.7438) and Se at 2i (0.4501, 0.9716, 0.1505).", "From the reference to the crystal, the crystal's sites move along the polarisation by Sr +0.05, Zn +0.50, Sn +0.06, Se1 −0.04, Se2 −0.11 and Se3 +0.07 Å, measured from the mean of the Se atoms. The largest shift in any direction is 2.08 Å, of Zn.", "Barrier to reversal: at most 291 meV per atom, at 45% of the way from the crystal to the reference. The points between the two are interpolated and not relaxed, so the hump may be far smaller or absent on a better path, and another route could be easier. Without the hump, the barrier would be the reference's own height.", "Ideal switching field: at most 395 MV/cm, from the path's steepest slope of the energy against the polarisation, with the whole crystal turning over at once. Real crystals switch at far lower fields, by moving the walls between domains, if they don't break down first.", "The path has a gap at every point that was calculated, and the reference's is 0.88 eV.", "Another reference, in space group Cmcm, lies 440 meV per atom above the crystal. It gives no polarisation, since it has no gap, or one under 0.15 eV, in r²SCAN+rVV10 (whose gaps are usually too narrow).", "The search found only far references, which take a large shear, or a shift of over 1.2 Å for some atom or 0.56 Å as a root mean square. A real crystal may well not switch by so long a route."]}, "run_times": {"this_property": ["The learned potential PET-OMat, screening of polarisation-switching paths (14 atoms, 6 paths): 33 s on 4 vCPUs (AMD EPYC).", "r²SCAN+rVV10 relaxation, 4 runs (14 atoms): from 14 s (108 k-points, 8 steps) to 55 s (32 k-points, 14 steps) on 16 vCPUs, summing to 2.1 min.", "r²SCAN+rVV10 single point, 2 runs (14 atoms): 11 s (108 k-points) and 25 s (320 k-points) on 16 vCPUs.", "r²SCAN+rVV10 single point with band energies, 2 runs (14 atoms, 60 k-points): 16 s (bands at 14 k-points) and 17 s (bands at 176 k-points) on 16 vCPUs.", "r²SCAN+rVV10 single point with Berry-phase polarisation, 9 runs (14 atoms, 108 k-points): 15 to 55 s each on 16 vCPUs, summing to 5.2 min.", "r²SCAN+rVV10 single point with Berry-phase polarisation (14 atoms, 108 k-points): 75 s on 4 vCPUs (Intel Xeon).", "Together these used 2.4 vCPU-hours."]}}